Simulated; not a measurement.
{"formula": "Ag12GaAl6", "space_group": "R-3", "property": "relaxed structure and formation energy", "method": {"name": "r²SCAN", "program": "dft", "known_error": "On alloys and other crystals with few anions or none in our tests, it missed measured formation enthalpies by 0.05 eV per atom and volumes by 1.5% on average. Its competing phases and elements may have used any of our builds. Put on one zero, their energies agreed within 0.13 meV per atom in nine of ten, but about one magnetic run in fifty ended in another state."}, "notes": ["A learned potential took the relaxation's first steps, and DFT finished it. No distortion of lower symmetry was looked for, except any that an order of spins or orbitals brings, so the crystal may be unstable against one.", "The hull is built from a list of measured and predicted phases of these elements, in the same method. Most of those were relaxed by a learned potential and then loosely by DFT, which in a few left the potential's cell as it was.", "In our tests the cohesive energies of 22 transition metals missed by 0.4 eV per atom on average, and a compound carries its elements' errors in proportion.", "The states at the Fermi level are averaged over about 0.1 eV.", "A label such as Ag1 counts that element's sites, in the structure's order.", "The formation energy is relative to fcc Ag, α-Ga and fcc Al.", "Our list of phases has no other structure of this formula, so none was compared."], "values": {"formation_energy_eV_per_atom": -0.01, "energy_above_hull_meV_per_atom": 44, "cohesive_energy_eV_per_atom": 3.11, "band_gap_eV": 0.0, "states_at_fermi_level_per_eV_per_atom": 0.27, "unenhanced_sommerfeld_coefficient_mJ_per_K2_per_mol_of_atoms": 0.63, "density_g_per_cm3": 8.08, "volume_Å3_per_atom": 16.51, "magnetic_order": "none", "dimensions_of_bonding": 3, "is_polar": false, "nearest_neighbours_Å": {"Ag–Al": 2.78, "Ag–Ga": 2.87}, "neighbours": {"Ag1": "4 Al at 2.78 to 2.89 Å, 7 Ag at 2.82 to 2.95 Å and 1 Ga at 2.87 Å [cuboctahedron]", "Ag2": "5 Al at 2.80 to 2.85 Å, 6 Ag at 2.82 to 2.95 Å and 1 Ga at 2.91 Å [cuboctahedron]", "Ga": "12 Ag (6 at 2.87 and 6 at 2.91 Å) [cuboctahedron]", "Al": "9 Ag at 2.78 to 2.89 Å and 3 Al (2 at 2.87 and 1 at 2.90 Å) [cuboctahedron]"}, "lowest_mixture_of_other_formulas": [{"formula": "Ag3Al", "space_group": "R3", "share_of_atoms": 0.632, "formation_energy_eV_per_atom": -0.064, "structure_is_from": "the Materials Project"}, {"formula": "AgAl", "space_group": "Pmmn", "share_of_atoms": 0.316, "formation_energy_eV_per_atom": -0.043, "structure_is_from": "Alexandria"}, {"formula": "Ga", "share_of_atoms": 0.053}], "energy_above_that_mixture_meV_per_atom": 44}, "structure": {"cell": {"a": 12.45, "c": 7.009}, "sites": [["Ag", "18f", 0.0115, 0.1392, 0.666], ["Ag", "18f", 0.066, 0.563, 0.6707], ["Ga", "3a", 0, 0, 0], ["Al", "18f", 0.0328, 0.2781, 0.3309]], "relaxed_in": "r²SCAN", "before_relaxation": {"source": "a calculated one from the Alexandria database", "space_group": "R-3", "cell": {"a": 12.602, "c": 7.067}, "sites": [["Ag", "18f", 0.0105, 0.1391, 0.6657], ["Ag", "18f", 0.065, 0.5618, 0.6717], ["Ga", "3a", 0, 0, 0], ["Al", "18f", 0.0322, 0.2774, 0.3299]]}}, "notes_on_the_results": {"notes": ["No lower state came from starting with parallel spins."]}, "run_times": {"relaxation_and_ground_state": ["The learned potential PET-MAD, first guess at the structure, which DFT may not use (19 atoms): 16 s on 4 vCPUs (AMD EPYC).", "r²SCAN single point, 2 runs (19 atoms): 24 s (5×5×5 k-mesh, light settings) and 34 s (32 k-points, spin-polarised) on 4 vCPUs (Intel Xeon).", "r²SCAN single point, 3 runs (19 atoms): from 14 s (5×5×5 k-mesh, spin-polarised, light settings) to 18 s (7×7×7 k-mesh) on 16 vCPUs (Intel Xeon), summing to 47 s.", "r²SCAN relaxation (19 atoms, 135 k-points, 6 steps): 16 s on 16 vCPUs (Intel Xeon).", "r²SCAN single point with band energies (19 atoms, 175 k-points, bands at 146 k-points): 41 s on 16 vCPUs (Intel Xeon).", "Together these used 33 vCPU-minutes."]}}